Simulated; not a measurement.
{"formula": "C13H20N2O", "space_group": "P-1", "property": "point defect", "of": {"defect": "C vacancy", "site": ["C", "2i", 0.2637, 0.5712, 0.6937]}, "method": {"name": "r²SCAN+rVV10 supercell at one k-point, searched from several starting structures in PBEsol, corrected for its size, and set against HSE06's band edges", "program": "VASP 6.6.1, with our DFT code for the band edges and the permittivity, and pydefect 0.10.1 for the correction"}, "notes": ["Only the nearest neighbours are listed, so longer bonds may be left out.", "The remaining notes are on the crystal's structure and ground state.", "In a crystal of molecules, the gap in r²SCAN+rVV10 was typically 35 to 45% narrower than by G₀W₀ in our tests."], "caution": "Some of these results are doubtful; see the notes after them.", "structure": {"cell": {"a": 6.942, "b": 8.027, "c": 10.861, "alpha": 89.12, "beta": 87.48, "gamma": 67.04}, "sites": [["C", "2i", 0.096, 0.2055, 0.2237], ["C", "2i", 0.1454, 0.7056, 0.7964], ["C", "2i", 0.1772, 0.6053, 0.9201], ["C", "2i", 0.1994, 0.2007, 0.4363], ["C", "2i", 0.2024, 0.3397, 0.2365], ["C", "2i", 0.1994, 0.3736, 0.3754], ["C", "2i", 0.2043, 0.8081, 0.2443], ["C", "2i", 0.2061, 0.9217, 0.3525], ["C", "2i", 0.2297, 0.8514, 0.8047], ["C", "2i", 0.2637, 0.5712, 0.6937], ["C", "2i", 0.2653, 0.9331, 0.9078], ["C", "2i", 0.3328, 0.0709, 0.8671], ["C", "2i", 0.3373, 0.0689, 0.7401], ["H", "2i", 0.0769, 0.8745, 0.183], ["H", "2i", 0.0598, 0.4899, 0.4044], ["H", "2i", 0.081, 0.6926, 0.9946], ["H", "2i", 0.0857, 0.2262, 0.514], ["H", "2i", 0.1252, 0.4639, 0.1849], ["H", "2i", 0.137, 0.4872, 0.9151], ["H", "2i", 0.1672, 0.1151, 0.1456], ["H", "2i", 0.1956, 0.6838, 0.2798], ["H", "2i", 0.2147, 0.4575, 0.6941], ["H", "2i", 0.2409, 0.6332, 0.6024], ["H", "2i", 0.2436, 0.8974, 1.0019], ["H", "2i", 0.2648, 0.9062, 0.6132], ["H", "2i", 0.3412, 0.5585, 0.9439], ["H", "2i", 0.3529, 0.7728, 0.1916], ["H", "2i", 0.3347, 0.3999, 0.4019], ["H", "2i", 0.3535, 0.1162, 0.4694], ["H", "2i", 0.3634, 0.2763, 0.1995], ["H", "2i", 0.3757, 0.1585, 0.9245], ["H", "2i", 0.3833, 0.1483, 0.6731], ["H", "2i", 0.4312, 0.5168, 0.7094], ["O", "2i", 0.2689, 0.8473, 0.4526], ["N", "2i", 0.15, 0.1012, 0.3386], ["N", "2i", 0.2755, 0.9356, 0.7035]], "relaxed_in": "r²SCAN+rVV10", "starting_structure": "a measured one from the Crystallography Open Database"}, "values": {"stable_charges": null, "transition_levels": null, "formation_energy_with_fermi_level_at_valence_band_top_eV": null, "formation_energy_with_fermi_level_in_mid_gap_eV": null}, "ground_state": {"method": "r²SCAN+rVV10", "program": "our DFT code", "energy_above_hull_meV_per_atom": 108, "magnetic_order": "none"}, "notes_on_the_results": {"notes": ["Charges from +2 to −2 were calculated, in a supercell of 216 atoms whose images lie 12.5 Å apart. There, at one mean-value k-point, away from Γ, VASP relaxed 16 defect structures with PBEsol, and then, with r²SCAN+rVV10, the best at each charge that the defect held. A relaxation stops, often at its first step in the second functional, once it is predicted to gain under 4 meV more in the first or 8 meV in the second, and that gain is counted. One that runs out of steps may have up to 50 meV left. The size correction (after Kumagai and Oba) uses a static permittivity of 2.9 to 3.1 by axis. Of two sites it is on the one that is lowest at a charge of 0, by 2.49 eV in PBEsol. Its other charges were started only there, and on another site its levels may differ. Of the 13 sites that C has, only three were calculated.", "The band edges are HSE06's, by our DFT code, 5.3 eV apart. Aligned by the mean electrostatic potential, HSE06's valence-band top lies 0.40 eV below r²SCAN+rVV10's, and its conduction-band bottom 0.50 eV above r²SCAN+rVV10's, whose gap is 4.39 eV with the supercell's settings. Unless it is said below, a deep level stays put while those edges move, so its depth changes by that edge's shift.", "The defect's levels aren't settled, since at a charge of −2 a run didn't finish or didn't settle.", "The study goes on without counting those runs of the defect, so none of the numbers below is settled. The states that are counted give no level in the gap.", "At a charge of 0, one H atom nearby moves 1.7 Å, and then has 1 H at 0.75 Å, while 2 other H atoms move 1.2 to 1.4 Å, and 4 atoms have between them formed 1 H–H bond of 0.75 Å and 1 C–H bond of 1.10 Å.", "Formation energy, not settled: 0.57 eV with the Fermi level in mid-gap (0.57 eV at the valence-band top and 0.57 eV at the conduction-band bottom), with a chemical potential, counted from the element at 0 K, of 0.00 eV for C, in equilibrium with elemental C, solid CH₄ from the Materials Project and solid NH₃ from the Materials Project. By these energies the crystal can't form from H₂, N₂ and O₂ at 1000 K and 1 bar (−0.71 eV for H, −1.03 eV for N and −1.10 eV for O), so, of the growths that its competing phases allow, the one that needs the least of those gases is taken, whether or not it is the best. These energies put the crystal 108 meV per atom above its competing phases of other formulas, so it is taken as level with them, which narrows the chemical potentials' range or fixes them.", "At a charge of −2 at least one starting structure didn't settle, or rearranged the whole cell, and is left out. It didn't settle on every site, so a lower one may have been missed.", "The remaining notes are on the crystal's structure and ground state.", "Its volume ends 6% smaller than in the measured structure from which it began. The calculation leaves out thermal and zero-point expansion."], "on_the_method": {"known_error": "This sort of defect wasn't checked systematically, but donors' levels deeper than 0.1 eV were 0.4 eV from measured ones on average, and anion vacancies' 0.6 eV; formation energies were 0.5 eV off for Schottky and Frenkel pairs, nearly all in halides, and a like calculation of neutral oxygen vacancies was 0.8 eV off."}}, "run_times": {"this_property": ["Our DFT code, r²SCAN single point, 2 runs (72 atoms): 5 s (18 k-points) and 18 s (80 k-points) on 16 vCPUs (AMD EPYC).", "Our DFT code, r²SCAN single point with band energies, 4 runs (72 atoms): from 13 s (18 k-points, bands at 46 k-points) to 25 s (48 k-points, bands at 4 k-points) on 16 vCPUs, summing to 68 s.", "Our DFT code, HSE06 single point with band energies (72 atoms, 12 k-points, bands at 2 k-points): 5.1 min on 16 vCPUs (Intel Xeon).", "Our DFT code, r²SCAN DFPT Γ-point phonons, permittivity and Born charges with their ground state (72 atoms, 18 k-points, further k-points of its own for the field's response): 3.5 min on 16 vCPUs (Intel Xeon).", "pydefect, finite-size charge corrections, 15 runs: 2 to 3 s each on 4 vCPUs, summing to 37 s.", "Its runs, timed or not, include those on the perfect crystal, and any on an element, but not those behind its hull of competing phases."]}}